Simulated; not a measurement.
{"formula": "NaLi3U2S6", "space_group": "C2/m", "property": "electric field gradients and quadrupole couplings", "method": {"name": "r²SCAN", "program": "dft", "known_error": "In our tests on 74 crystals, none a known magnet or with a U, 83 quadrupole couplings lay typically 10% from the measured ones, but small ones can be far off, and in four salts with nearly degenerate d orbitals Fe's Mössbauer splittings were mostly 1.6 to 3 times too large."}, "notes": ["The gradients are for atoms at rest. Vzz is the tensor's principal value of largest size. A coupling is the size of eQVzz/h, for the isotope's tabulated quadrupole moment Q (Stone, IAEA, INDC(NDS)-0833, 2021). A site's number counts its element's sites in the structure's order.", "Spin–orbit coupling is left out, which can move the gradients at and beside U. In our tests it moved some heavy elements' by next to nothing, and Bi's in Bi₂Se₃ by over half.", "The remaining notes are on the crystal's structure and ground state.", "A partly filled 5f shell has several states in r²SCAN, and a calculation can end in one that is up to 0.1 eV per atom above the lowest, with another gap and another ranking of the magnetic orders.", "The ground state's moments on uranium are the spins alone, without the orbital moments that spin–orbit coupling brings. The real moments on uranium, and their order, may be quite different, or they may vanish.", "r²SCAN puts the filled 5f levels of uranium too high and the empty ones too low, so the real gap may be much wider than r²SCAN's.", "r²SCAN can choose the wrong magnetic order, or give one to a crystal that really has none."], "caution": "Some of these results are doubtful; see the notes after them.", "values": {"sites": {"Na": {"Vzz_1e21_V_per_m2": -0.21, "asymmetry": 0.97, "isotope": "23Na", "quadrupole_coupling_size_MHz": 0.517, "highest_NQR_line_MHz": 0.297}, "Li1": {"Vzz_1e21_V_per_m2": 0.089, "asymmetry": 0.29, "isotope": "7Li", "quadrupole_coupling_size_MHz": 0.086, "highest_NQR_line_MHz": 0.044}, "Li2": {"Vzz_1e21_V_per_m2": -0.113, "asymmetry": 0.12, "isotope": "7Li", "quadrupole_coupling_size_MHz": 0.109, "highest_NQR_line_MHz": 0.055}, "U": {"Vzz_1e21_V_per_m2": null}, "S1": {"Vzz_1e21_V_per_m2": 0.73, "asymmetry": 0.64, "isotope": "33S", "quadrupole_coupling_size_MHz": 1.23, "highest_NQR_line_MHz": 0.655}, "S2": {"Vzz_1e21_V_per_m2": 0.54, "asymmetry": 0.8, "isotope": "33S", "quadrupole_coupling_size_MHz": 0.91, "highest_NQR_line_MHz": 0.501}, "S3": {"Vzz_1e21_V_per_m2": -1.72, "asymmetry": 0.3, "isotope": "33S", "quadrupole_coupling_size_MHz": 2.89, "highest_NQR_line_MHz": 1.47}}}, "structure": {"cell": {"a": 16.422, "b": 3.987, "c": 7.788, "beta": 101.49}, "sites": [["Na", "2a", 0, 0, 0], ["Li", "2c", 0, 0, 0.5], ["Li", "4i", 0.34, 0, 0.1635], ["U", "4i", 0.341, 0, 0.6798], ["S", "4i", 0.17, 0, 0.5726], ["S", "4i", 0.1743, 0, 0.0932], ["S", "4i", 0.4998, 0, 0.7355]], "relaxed_in": "r²SCAN", "starting_structure": "a calculated one from the Alexandria database"}, "ground_state": {"method": "r²SCAN", "program": "dft", "energy_above_hull_meV_per_atom": null, "magnetic_order": "ferromagnetic", "kind_of_order_is_decided_in_this_method": false}, "notes_on_the_results": {"notes": ["In 10²¹ V/m², Vzz comes out as +7.26 (asymmetry 0.58) at U. That isn't given as a value, since the f shell may be partly filled, and this calculation can't be relied on for which of its orbitals are filled.", "The gradients are those of the magnetic state, whose order, uneven filling of the orbitals or slight distortion can give a site a gradient or an asymmetry that the structure's symmetry forbids. Where it makes a site's atoms differ, the largest is given. Vzz runs from −6.53 to +7.26 at U, from +0.52 to +0.73 at S1 and from −0.36 to +0.54 at S2. An NQR line leaves out the hyperfine field of that order, which would split it.", "Where the asymmetry is near 1, Vzz's sign and axis say little.", "The remaining notes are on the crystal's structure and ground state.", "The magnetic order is undecided, since the lowest states are too close to rank with confidence.", "An order of the f orbitals shifts atoms by up to 0.02 Å, which is averaged out in the structure that is given.", "The f electrons can settle in several states here, and a plain start needn't reach the lowest. So after a first relaxation and search of the magnetic orders, the DFT code searched for it, on coarse settings and with no symmetry imposed. The r²SCAN structure and order were then found again, starting from that search's orbitals, which may have less symmetry than the structure that is given. A lower state may still exist, as in a larger cell. The crystal isn't compared with competing phases, since their orbitals weren't searched in that way. The ground state wasn't run with spin–orbit coupling, since such a run can't be started from chosen orbitals here."]}, "run_times": {"this_property": ["r²SCAN single point with electric field gradients (12 atoms, 160 k-points, spin-polarised): 14 min on 4 vCPUs (Intel Xeon)."]}}